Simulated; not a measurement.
{"formula": "Li2Mn(SO4)2", "space_group": "P2_1/c", "property": "electronic permittivity and Born charges", "method": {"name": "HSE06 perturbation theory, with the ions held, on the structure from r²SCAN+U (U = 1.7 eV on Mn), in its magnetic order", "program": "dft", "known_error": "In our tests of HSE06 on 15 magnetic insulators, beside four in which it gave no value or didn't finish, the electronic permittivity was typically 6% from the measured one, and no crystal's mean error was much over 10%, except in two compounds of Eu, whose values were 20 and 51% too high."}, "notes": ["The indices and the reflectance, at normal incidence, hold well below the gap and above the vibrations, and the polarisability is by Clausius and Mossotti's relation. A single permittivity is a mean over directions, and the single index and the reflectance follow from the mean electronic permittivity. The principal indices are listed lowest first, and the birefringence is their spread.", "Tensors have x along a and y in the plane of a and b, and a Born tensor is that of the atom at its site's listed position, with a row for each direction of the field. An element's sites are numbered in the structure's order.", "The structure's stability wasn't tested in HSE06.", "The remaining notes are on the crystal's structure and ground state.", "In our tests on oxides of divalent Mn or Ni, the gap in r²SCAN with a U was mostly too narrow, by up to 1.8 eV.", "r²SCAN+U can choose the wrong magnetic order, or give one to a crystal that really has none."], "structure": {"cell": {"a": 4.991, "b": 8.321, "c": 8.852, "beta": 121.07}, "sites": [["Li", "4e", 0.0181, 0.1305, 0.6047], ["Mn", "2a", 0, 0, 0], ["S", "4e", 0.3315, 0.6976, 0.2984], ["O", "4e", 0.1768, 0.5857, 0.1494], ["O", "4e", 0.1914, 0.6392, 0.7456], ["O", "4e", 0.2886, 0.6467, 0.4449], ["O", "4e", 0.3295, 0.2037, 0.1372]], "relaxed_in": "r²SCAN+U (U = 1.7 eV on Mn)", "starting_structure": "a calculated one from the Materials Project"}, "values": {"electronic_permittivity": 2.4, "refractive_index": 1.55, "principal_refractive_indices": [1.542, 1.55, 1.558], "birefringence": 0.016, "reflectance_below_the_gap": 0.046, "electronic_polarisability_Å3_per_formula_unit": 12.0, "electronic_permittivity_tensor": [[2.42, 0, -0.01], [0, 2.4, 0], [-0.01, 0, 2.38]], "born_charges_e": [{"site": "Li", "mean": 1.12, "tensor": [[1.12, 0.01, -0.05], [-0.11, 1.16, -0.02], [-0.03, -0.02, 1.09]]}, {"site": "Mn", "mean": 2.53, "tensor": [[2.54, 0.06, 0.21], [-0.14, 2.65, -0.37], [-0.21, 0.27, 2.41]]}, {"site": "S", "mean": 3.65, "tensor": [[3.84, 0.12, -0.24], [-0.2, 3.49, -0.22], [0.21, -0.34, 3.63]]}, {"site": "O1", "mean": -1.42, "tensor": [[-0.94, -0.09, -0.01], [-0.08, -1.54, -0.5], [-0.07, -0.5, -1.79]]}, {"site": "O2", "mean": -1.53, "tensor": [[-1.14, -0.26, 0.01], [-0.42, -2.08, -0.61], [-0.1, -0.69, -1.36]]}, {"site": "O3", "mean": -1.54, "tensor": [[-1.81, -0.39, 0.74], [-0.37, -1.21, 0.38], [0.69, 0.44, -1.61]]}, {"site": "O4", "mean": -1.55, "tensor": [[-2.33, -0.06, -0.55], [-0.11, -1.14, -0.14], [-0.59, -0.19, -1.16]]}]}, "ground_state": {"method": "r²SCAN+U", "program": "dft", "energy_above_hull_meV_per_atom": 0, "magnetic_order": "antiferromagnetic"}, "run_times": {"this_property": ["HSE06 single point (26 atoms, 8 k-points, spin-polarised): 18 s on 16 vCPUs (AMD EPYC).", "HSE06 DFPT permittivity and Born charges with their ground state (26 atoms, 8 k-points, further k-points of its own for the field's response, spin-polarised): 6.5 min on 16 vCPUs (AMD EPYC).", "Together these used 1.8 vCPU-hours."]}}